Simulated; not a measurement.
{"formula": "TiOs", "space_group": "Pm-3m", "property": "Seebeck coefficient against doping and temperature", "of": {"carriers": "electrons"}, "method": {"name": "Boltzmann equation at a constant relaxation time, on r²SCAN's bands with spin–orbit coupling", "program": "The DFT code and BoltzTraP2 26.3.1", "known_error": "In our tests on six undoped semimetals at 300 K, it had the wrong sign in four, and missed the measured coefficients by 9 to 177 μV/K. In later tests with the DFT code on ScAs and WSi₂, whose bands overlap by over 1 eV, it had the right signs, and missed their small coefficients by up to 7 μV/K. Our only test on a doped crystal whose bands overlap by over 0.1 eV in r²SCAN was Cu₃SbSe₄, which is really a semiconductor, and there it missed measured coefficients by up to 340 μV/K."}, "notes": ["Each mass is that of one parabolic band with as many electrons and the same conductivity or Seebeck coefficient. Those are of the electrons alone, and count the undoped crystal's own among them.", "While one sign of carrier conducts, the coefficient depends on how the relaxation time changes with energy, and not on its length. The second set of values has scattering in proportion to the density of states, which in doped crystals missed measurements by more, nearly always falling short, and sometimes had the wrong sign. Among undoped semimetals it had the measured sign in CoSi, NbP, NbAs, TaAs and ScAs, but on r²SCAN's bands not in Fe₂VAl.", "Doping only moves the Fermi level in the static crystal's bands, which is crude at 10²¹ per cm³. Phonon drag and polarons are left out, and whether the crystal can be so doped or so heated isn't calculated."], "caution": "Some of these results are doubtful; see the notes after them.", "structure": {"cell": {"a": 3.081}, "sites": [["Ti", "1a", 0, 0, 0], ["Os", "1b", 0.5, 0.5, 0.5]], "relaxed_in": "r²SCAN", "starting_structure": "a measured one from the Crystallography Open Database"}, "values": {"net_doping_per_cm3": [1e+18, 1e+19, 1e+20, 1e+21], "seebeck_coefficient_microvolt_per_K": {"300 K": [3, 3, 3, 2], "600 K": [6, 6, 6, 4], "900 K": [9, 9, 9, 6]}, "seebeck_coefficient_with_scattering_by_density_of_states_microvolt_per_K": {"300 K": [2, 3, 3, 2], "600 K": [4, 4, 4, 4], "900 K": [5, 5, 5, 6]}, "conductivity_over_relaxation_time_1e18_per_ohm_m_s": {"300 K": [310, 310, 310, 300], "600 K": [310, 310, 310, 300], "900 K": [310, 310, 310, 300]}, "undoped_seebeck_coefficient_microvolt_per_K": {"300 K": 3, "600 K": 6, "900 K": 9}, "undoped_seebeck_coefficient_with_scattering_by_density_of_states_microvolt_per_K": {"300 K": 2, "600 K": 4, "900 K": 5}, "undoped_conductivity_over_relaxation_time_1e18_per_ohm_m_s": {"300 K": 310, "600 K": 310, "900 K": 310}, "undoped_carriers_of_each_sign_per_cm3": {"300 K": 2.2e+21, "600 K": 2.2e+21, "900 K": 2.3e+21}, "fermi_level_above_the_conduction_band_bottom_eV": {"300 K": [0.49, 0.49, 0.5, 0.58], "600 K": [0.49, 0.49, 0.5, 0.58], "900 K": [0.49, 0.5, 0.5, 0.58]}, "conductivity_mass_in_electron_masses": {"300 K": [0.5, 0.5, 0.5, 0.53], "600 K": [0.51, 0.51, 0.51, 0.54], "900 K": [0.51, 0.51, 0.52, 0.55]}, "seebeck_mass_in_electron_masses": {"300 K": [0.77, 0.77, 0.77, 0.79], "600 K": [0.77, 0.77, 0.77, 0.79], "900 K": [0.77, 0.77, 0.77, 0.79]}, "overlap_of_these_bands_eV": 1.64}, "ground_state": {"method": "r²SCAN", "program": "dft", "energy_above_hull_meV_per_atom": 0, "magnetic_order": "none"}, "notes_on_the_results": {"notes": ["The undoped crystal's own electrons and holes change the coefficient by 10 μV/K or more up to 10²¹ per cm³ at 300 K, up to 10²¹ at 600 K and up to 10²¹ at 900 K, and the second set's often at heavier doping and lower temperature too. Those values, of which some even have their sign reversed, hang on the overlap, and on giving electrons and holes the same relaxation time. HSE06 gives these bands no gap.", "The bands have an overlap of 1.64 eV, against an overlap of 1.36 eV without spin–orbit coupling. A narrow gap or an overlap can change much with the method, and these results with it.", "Within 0.3 eV of their bottom, the conduction bands have minima at a point near k = (0.5, 0.06, 0.02) (3 valleys). Here k is in the reciprocal axes of the conventional cell. Valleys with a barrier of under 15 meV between them count as one.", "BoltzTraP2 interpolated the bands from 805 k-points that symmetry leaves distinct, and misses further points in and around the overlap by about 1 meV.", "If the real crystal has a gap, even HSE06 may leave it too narrow or closed, since the structure was relaxed without one, which can move the bonds that set it.", "The undoped values hang on the overlap, and the coefficient above all on the assumption that electrons and holes have the same relaxation time.", "No doping that was calculated gives the coefficient the carriers' own sign, so they have no power factor."]}, "run_times": {"this_property": ["r²SCAN+SOC single point with band energies, 4 runs (2 atoms, 13×13×13 k-mesh): from 9 s (bands at 253 k-points) to 13 s (bands at 278 k-points) on 4 vCPUs (Intel Xeon), summing to 44 s.", "BoltzTraP2, band interpolation and Boltzmann transport (2 atoms, 8 bands, 805 irreducible k-points): 73 s on 4 vCPUs (AMD EPYC).", "BoltzTraP2, band interpolation and search for valleys (2 atoms, 8 bands, 805 irreducible k-points): 63 s on 4 vCPUs (AMD EPYC).", "Together these used 12 vCPU-minutes."]}}